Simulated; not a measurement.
{"series": "Lone atoms going under ZrSi₂(021)", "what_changes": "the guest", "about": "These values are gathered from the members' own records, and the series may have further members that aren't given here. A pair of members is compared in the methods that have both. The methods disagree on it if two put it in opposite orders, each by more than any stated margin, and it's otherwise too close to tell if one is within that margin. Signs are counted likewise. A percentage is null where the mean size is within the margin. Agreement between methods doesn't show that they're right.", "quantities": [{"quantity": "the shallow state's energy over that on the face, in eV", "methods_and_checks": ["Plane-wave PAW DFT in VASP 6.6.1, with its usual datasets at 450 eV. rev-vdW-DF2 made the structures, from the proposals of the learned potential PET-MAD. RPBE, BEEF-vdW and r²SCAN+rVV10 are single points on those, with all lengths scaled to each one's own lattice. The face is an ideal one, in a small cell with no other defect, and energies are electronic unless they say otherwise. The shallow zone is the first 2 to 3 Å under the face, and the deep one the next as many. The values are for one atom going under, while any others stay on the face. Our check against measurements, mostly quoted ones, had only lone atoms in pure metals, with no halogen and only two on a lattice site. It added the interstitials' zero-point energies. For the deepest H's energy against the enthalpy of solution in the bulk, in 14 cases (H), rev-vdW-DF2 was off by a mean 0.11 eV (24% of their mean size), and by 21% in the changes between them, which met our mark. The first figure is 42% in RPBE, 52% in BEEF-vdW and 23% in r²SCAN+rVV10. For the face's state against the deepest, beside the enthalpy of segregation, in 15 cases (C, S, Si and H), rev-vdW-DF2 was off by a mean 0.29 eV (23% of their mean size), and by 56% in the changes between them, which missed our mark. The first figure is 25% in RPBE, 25% in BEEF-vdW and 30% in r²SCAN+rVV10. Those on a lattice site were off by 0.70 eV (50%) and 0.75 eV (79%), against measurements that we had marked beforehand as weak. For the barriers against measured ones, most of which are of diffusion in the bulk and were set beside the inner hop's, in 15 cases (C, H, N and O), rev-vdW-DF2 was off by a mean 0.24 eV (18% of their mean size), and by 34% in the changes between them, which missed our mark. The first figure is 17% in RPBE, 19% in BEEF-vdW and 19% in r²SCAN+rVV10."], "members": [{"member": "H", "rev-vdW-DF2": 0.82, "RPBE": 0.89, "BEEF-vdW": 0.94, "r²SCAN+rVV10": 0.93}, {"member": "B", "note": "The shallow state isn't the lowest that was found. A structure with one of the film's atoms moved by over 1.5 Å lies 0.27 eV lower, in rev-vdW-DF2 on the structures' mesh, and such structures weren't sought for themselves. The deep state isn't the lowest that was found. A structure with one of the film's atoms moved by over 1.5 Å lies 0.88 eV lower, in rev-vdW-DF2 on the structures' mesh, and such structures weren't sought for themselves.", "rev-vdW-DF2": 0.9, "RPBE": 0.88, "BEEF-vdW": 0.84, "r²SCAN+rVV10": 0.96}, {"member": "C", "note": "The shallow state has one of the film's atoms 1.5 Å off its site, so its energy includes that rearrangement.", "rev-vdW-DF2": 0.66, "RPBE": 0.69, "BEEF-vdW": 0.66, "r²SCAN+rVV10": 0.78}, {"member": "N", "note": "The shallow state has one of the film's atoms 1.4 Å off its site, so its energy includes that rearrangement.", "rev-vdW-DF2": 1.09, "RPBE": 1.15, "BEEF-vdW": 1.09, "r²SCAN+rVV10": 1.21}, {"member": "O", "note": "The top before the shallow state may be too high, as another route couldn't be settled in DFT. Its proposed saddle didn't converge.", "rev-vdW-DF2": 1.84, "RPBE": 1.9, "BEEF-vdW": 1.92, "r²SCAN+rVV10": 1.78}, {"member": "F", "rev-vdW-DF2": 2.43, "RPBE": 2.63, "BEEF-vdW": 2.61, "r²SCAN+rVV10": 2.5}, {"member": "P", "note": "The shallow state has a whole plane of the film shifted sideways by 0.3 Å, so its energy may depend on the slab's size. The shallow state isn't the lowest that was found. A structure with one of the film's atoms moved by over 1.5 Å lies 2.44 eV lower, in rev-vdW-DF2 on the structures' mesh, and such structures weren't sought for themselves. The top before the shallow state is mainly a motion of other atoms than the one that goes in, so its prefactors are rough.", "rev-vdW-DF2": 3.62, "RPBE": 3.57, "BEEF-vdW": 3.68, "r²SCAN+rVV10": 3.84}, {"member": "S", "note": "The shallow state isn't the lowest that was found. A structure with one of the film's atoms moved by over 1.5 Å lies 2.00 eV lower, in rev-vdW-DF2 on the structures' mesh, and such structures weren't sought for themselves. The deep state isn't the lowest that was found. A structure with one of the film's atoms moved by over 1.5 Å lies 2.48 eV lower, in rev-vdW-DF2 on the structures' mesh, and such structures weren't sought for themselves. The top before the deep state isn't on PET-MAD's lowest route, which gave none in DFT, so it may be too high. The search hadn't ended after 170 DFT calculations.", "rev-vdW-DF2": 4.48, "RPBE": 4.49, "BEEF-vdW": 4.61, "r²SCAN+rVV10": 4.64}], "agreement": {"margin": 0.05, "all methods": {"on_each_member's_sign": {"agree": 8, "disagree": 0}, "on_each_pair's_order": {"agree": 27, "disagree": 1}}, "RPBE against rev-vdW-DF2": {"on_each_member's_sign": {"agree": 8, "disagree": 0}, "on_each_pair's_order": {"agree": 27, "disagree": 0, "too_close_to_tell": 1}, "mean_difference": 0.045, "mean_absolute_difference_as_percent_of_the_mean_size": 3.2, "mean_absolute_difference_in_changes_between_members_as_percent_of_their_mean_size": 5.2}, "BEEF-vdW against rev-vdW-DF2": {"on_each_member's_sign": {"agree": 8, "disagree": 0}, "on_each_pair's_order": {"agree": 27, "disagree": 1}, "mean_difference": 0.0637, "mean_absolute_difference_as_percent_of_the_mean_size": 4.0, "mean_absolute_difference_in_changes_between_members_as_percent_of_their_mean_size": 5.9}, "r²SCAN+rVV10 against rev-vdW-DF2": {"on_each_member's_sign": {"agree": 8, "disagree": 0}, "on_each_pair's_order": {"agree": 27, "disagree": 0, "too_close_to_tell": 1}, "mean_difference": 0.1, "mean_absolute_difference_as_percent_of_the_mean_size": 5.8, "mean_absolute_difference_in_changes_between_members_as_percent_of_their_mean_size": 5.7}}}, {"quantity": "the deep state's energy over that on the face, in eV", "methods_and_checks": ["Plane-wave PAW DFT in VASP 6.6.1, with its usual datasets at 450 eV. rev-vdW-DF2 made the structures, from the proposals of the learned potential PET-MAD. RPBE, BEEF-vdW and r²SCAN+rVV10 are single points on those, with all lengths scaled to each one's own lattice. The face is an ideal one, in a small cell with no other defect, and energies are electronic unless they say otherwise. The shallow zone is the first 2 to 3 Å under the face, and the deep one the next as many. The values are for one atom going under, while any others stay on the face. Our check against measurements, mostly quoted ones, had only lone atoms in pure metals, with no halogen and only two on a lattice site. It added the interstitials' zero-point energies. For the deepest H's energy against the enthalpy of solution in the bulk, in 14 cases (H), rev-vdW-DF2 was off by a mean 0.11 eV (24% of their mean size), and by 21% in the changes between them, which met our mark. The first figure is 42% in RPBE, 52% in BEEF-vdW and 23% in r²SCAN+rVV10. For the face's state against the deepest, beside the enthalpy of segregation, in 15 cases (C, S, Si and H), rev-vdW-DF2 was off by a mean 0.29 eV (23% of their mean size), and by 56% in the changes between them, which missed our mark. The first figure is 25% in RPBE, 25% in BEEF-vdW and 30% in r²SCAN+rVV10. Those on a lattice site were off by 0.70 eV (50%) and 0.75 eV (79%), against measurements that we had marked beforehand as weak. For the barriers against measured ones, most of which are of diffusion in the bulk and were set beside the inner hop's, in 15 cases (C, H, N and O), rev-vdW-DF2 was off by a mean 0.24 eV (18% of their mean size), and by 34% in the changes between them, which missed our mark. The first figure is 17% in RPBE, 19% in BEEF-vdW and 19% in r²SCAN+rVV10."], "members": [{"member": "H", "rev-vdW-DF2": 1.13, "RPBE": 1.16, "BEEF-vdW": 1.23, "r²SCAN+rVV10": 1.21}, {"member": "B", "note": "The shallow state isn't the lowest that was found. A structure with one of the film's atoms moved by over 1.5 Å lies 0.27 eV lower, in rev-vdW-DF2 on the structures' mesh, and such structures weren't sought for themselves. The deep state isn't the lowest that was found. A structure with one of the film's atoms moved by over 1.5 Å lies 0.88 eV lower, in rev-vdW-DF2 on the structures' mesh, and such structures weren't sought for themselves.", "rev-vdW-DF2": 1.56, "RPBE": 1.52, "BEEF-vdW": 1.49, "r²SCAN+rVV10": 1.65}, {"member": "C", "note": "The shallow state has one of the film's atoms 1.5 Å off its site, so its energy includes that rearrangement.", "rev-vdW-DF2": 2.05, "RPBE": 2.06, "BEEF-vdW": 2.14, "r²SCAN+rVV10": 2.21}, {"member": "N", "note": "The shallow state has one of the film's atoms 1.4 Å off its site, so its energy includes that rearrangement.", "rev-vdW-DF2": 2.16, "RPBE": 2.2, "BEEF-vdW": 2.27, "r²SCAN+rVV10": 2.25}, {"member": "O", "note": "The top before the shallow state may be too high, as another route couldn't be settled in DFT. Its proposed saddle didn't converge.", "rev-vdW-DF2": 2.25, "RPBE": 2.33, "BEEF-vdW": 2.35, "r²SCAN+rVV10": 2.24}, {"member": "F", "rev-vdW-DF2": 2.92, "RPBE": 3.07, "BEEF-vdW": 3.05, "r²SCAN+rVV10": 2.91}, {"member": "S", "note": "The shallow state isn't the lowest that was found. A structure with one of the film's atoms moved by over 1.5 Å lies 2.00 eV lower, in rev-vdW-DF2 on the structures' mesh, and such structures weren't sought for themselves. The deep state isn't the lowest that was found. A structure with one of the film's atoms moved by over 1.5 Å lies 2.48 eV lower, in rev-vdW-DF2 on the structures' mesh, and such structures weren't sought for themselves. The top before the deep state isn't on PET-MAD's lowest route, which gave none in DFT, so it may be too high. The search hadn't ended after 170 DFT calculations.", "rev-vdW-DF2": 6.2, "RPBE": 6.23, "BEEF-vdW": 6.35, "r²SCAN+rVV10": 6.6}], "agreement": {"margin": 0.05, "all methods": {"on_each_member's_sign": {"agree": 7, "disagree": 0}, "on_each_pair's_order": {"agree": 18, "disagree": 0, "too_close_to_tell": 3}}, "RPBE against rev-vdW-DF2": {"on_each_member's_sign": {"agree": 7, "disagree": 0}, "on_each_pair's_order": {"agree": 21, "disagree": 0}, "mean_difference": 0.0429, "mean_absolute_difference_as_percent_of_the_mean_size": 2.1, "mean_absolute_difference_in_changes_between_members_as_percent_of_their_mean_size": 4.0}, "BEEF-vdW against rev-vdW-DF2": {"on_each_member's_sign": {"agree": 7, "disagree": 0}, "on_each_pair's_order": {"agree": 21, "disagree": 0}, "mean_difference": 0.0871, "mean_absolute_difference_as_percent_of_the_mean_size": 4.1, "mean_absolute_difference_in_changes_between_members_as_percent_of_their_mean_size": 4.1}, "r²SCAN+rVV10 against rev-vdW-DF2": {"on_each_member's_sign": {"agree": 7, "disagree": 0}, "on_each_pair's_order": {"agree": 18, "disagree": 0, "too_close_to_tell": 3}, "mean_difference": 0.114, "mean_absolute_difference_as_percent_of_the_mean_size": 4.6, "mean_absolute_difference_in_changes_between_members_as_percent_of_their_mean_size": 8.7}}}, {"quantity": "the barrier from the face to the shallow state, in eV", "methods_and_checks": ["Plane-wave PAW DFT in VASP 6.6.1, with its usual datasets at 450 eV. rev-vdW-DF2 made the structures, from the proposals of the learned potential PET-MAD. RPBE, BEEF-vdW and r²SCAN+rVV10 are single points on those, with all lengths scaled to each one's own lattice. The face is an ideal one, in a small cell with no other defect, and energies are electronic unless they say otherwise. The shallow zone is the first 2 to 3 Å under the face, and the deep one the next as many. The values are for one atom going under, while any others stay on the face. Our check against measurements, mostly quoted ones, had only lone atoms in pure metals, with no halogen and only two on a lattice site. It added the interstitials' zero-point energies. For the deepest H's energy against the enthalpy of solution in the bulk, in 14 cases (H), rev-vdW-DF2 was off by a mean 0.11 eV (24% of their mean size), and by 21% in the changes between them, which met our mark. The first figure is 42% in RPBE, 52% in BEEF-vdW and 23% in r²SCAN+rVV10. For the face's state against the deepest, beside the enthalpy of segregation, in 15 cases (C, S, Si and H), rev-vdW-DF2 was off by a mean 0.29 eV (23% of their mean size), and by 56% in the changes between them, which missed our mark. The first figure is 25% in RPBE, 25% in BEEF-vdW and 30% in r²SCAN+rVV10. Those on a lattice site were off by 0.70 eV (50%) and 0.75 eV (79%), against measurements that we had marked beforehand as weak. For the barriers against measured ones, most of which are of diffusion in the bulk and were set beside the inner hop's, in 15 cases (C, H, N and O), rev-vdW-DF2 was off by a mean 0.24 eV (18% of their mean size), and by 34% in the changes between them, which missed our mark. The first figure is 17% in RPBE, 19% in BEEF-vdW and 19% in r²SCAN+rVV10."], "members": [{"member": "H", "rev-vdW-DF2": 0.83, "RPBE": 0.9, "BEEF-vdW": 0.95, "r²SCAN+rVV10": 0.94}, {"member": "B", "note": "The shallow state isn't the lowest that was found. A structure with one of the film's atoms moved by over 1.5 Å lies 0.27 eV lower, in rev-vdW-DF2 on the structures' mesh, and such structures weren't sought for themselves. The deep state isn't the lowest that was found. A structure with one of the film's atoms moved by over 1.5 Å lies 0.88 eV lower, in rev-vdW-DF2 on the structures' mesh, and such structures weren't sought for themselves.", "rev-vdW-DF2": 1.29, "RPBE": 1.3, "BEEF-vdW": 1.27, "r²SCAN+rVV10": 1.44}, {"member": "C", "note": "The shallow state has one of the film's atoms 1.5 Å off its site, so its energy includes that rearrangement.", "rev-vdW-DF2": 1.68, "RPBE": 1.65, "BEEF-vdW": 1.68, "r²SCAN+rVV10": 1.89}, {"member": "N", "note": "The shallow state has one of the film's atoms 1.4 Å off its site, so its energy includes that rearrangement.", "rev-vdW-DF2": 1.46, "RPBE": 1.4, "BEEF-vdW": 1.42, "r²SCAN+rVV10": 1.62}, {"member": "O", "note": "The top before the shallow state may be too high, as another route couldn't be settled in DFT. Its proposed saddle didn't converge.", "rev-vdW-DF2": 2.73, "RPBE": 2.78, "BEEF-vdW": 2.81, "r²SCAN+rVV10": 2.75}, {"member": "F", "rev-vdW-DF2": 2.84, "RPBE": 2.9, "BEEF-vdW": 2.92, "r²SCAN+rVV10": 2.89}, {"member": "P", "note": "The shallow state has a whole plane of the film shifted sideways by 0.3 Å, so its energy may depend on the slab's size. The shallow state isn't the lowest that was found. A structure with one of the film's atoms moved by over 1.5 Å lies 2.44 eV lower, in rev-vdW-DF2 on the structures' mesh, and such structures weren't sought for themselves. The top before the shallow state is mainly a motion of other atoms than the one that goes in, so its prefactors are rough.", "rev-vdW-DF2": 3.91, "RPBE": 3.97, "BEEF-vdW": 4.07, "r²SCAN+rVV10": 4.26}, {"member": "S", "note": "The shallow state isn't the lowest that was found. A structure with one of the film's atoms moved by over 1.5 Å lies 2.00 eV lower, in rev-vdW-DF2 on the structures' mesh, and such structures weren't sought for themselves. The deep state isn't the lowest that was found. A structure with one of the film's atoms moved by over 1.5 Å lies 2.48 eV lower, in rev-vdW-DF2 on the structures' mesh, and such structures weren't sought for themselves. The top before the deep state isn't on PET-MAD's lowest route, which gave none in DFT, so it may be too high. The search hadn't ended after 170 DFT calculations.", "rev-vdW-DF2": 4.72, "RPBE": 4.76, "BEEF-vdW": 4.85, "r²SCAN+rVV10": 4.96}], "agreement": {"margin": 0.05, "all methods": {"on_each_member's_sign": {"agree": 8, "disagree": 0}, "on_each_pair's_order": {"agree": 28, "disagree": 0}}, "RPBE against rev-vdW-DF2": {"on_each_member's_sign": {"agree": 8, "disagree": 0}, "on_each_pair's_order": {"agree": 28, "disagree": 0}, "mean_difference": 0.025, "mean_absolute_difference_as_percent_of_the_mean_size": 2.0, "mean_absolute_difference_in_changes_between_members_as_percent_of_their_mean_size": 3.3}, "BEEF-vdW against rev-vdW-DF2": {"on_each_member's_sign": {"agree": 8, "disagree": 0}, "on_each_pair's_order": {"agree": 28, "disagree": 0}, "mean_difference": 0.0638, "mean_absolute_difference_as_percent_of_the_mean_size": 3.2, "mean_absolute_difference_in_changes_between_members_as_percent_of_their_mean_size": 5.5}, "r²SCAN+rVV10 against rev-vdW-DF2": {"on_each_member's_sign": {"agree": 8, "disagree": 0}, "on_each_pair's_order": {"agree": 28, "disagree": 0}, "mean_difference": 0.161, "mean_absolute_difference_as_percent_of_the_mean_size": 6.6, "mean_absolute_difference_in_changes_between_members_as_percent_of_their_mean_size": 7.8}}}, {"quantity": "the barrier from the shallow state to the deep state, in eV", "methods_and_checks": ["Plane-wave PAW DFT in VASP 6.6.1, with its usual datasets at 450 eV. rev-vdW-DF2 made the structures, from the proposals of the learned potential PET-MAD. RPBE, BEEF-vdW and r²SCAN+rVV10 are single points on those, with all lengths scaled to each one's own lattice. The face is an ideal one, in a small cell with no other defect, and energies are electronic unless they say otherwise. The shallow zone is the first 2 to 3 Å under the face, and the deep one the next as many. The values are for one atom going under, while any others stay on the face. Our check against measurements, mostly quoted ones, had only lone atoms in pure metals, with no halogen and only two on a lattice site. It added the interstitials' zero-point energies. For the deepest H's energy against the enthalpy of solution in the bulk, in 14 cases (H), rev-vdW-DF2 was off by a mean 0.11 eV (24% of their mean size), and by 21% in the changes between them, which met our mark. The first figure is 42% in RPBE, 52% in BEEF-vdW and 23% in r²SCAN+rVV10. For the face's state against the deepest, beside the enthalpy of segregation, in 15 cases (C, S, Si and H), rev-vdW-DF2 was off by a mean 0.29 eV (23% of their mean size), and by 56% in the changes between them, which missed our mark. The first figure is 25% in RPBE, 25% in BEEF-vdW and 30% in r²SCAN+rVV10. Those on a lattice site were off by 0.70 eV (50%) and 0.75 eV (79%), against measurements that we had marked beforehand as weak. For the barriers against measured ones, most of which are of diffusion in the bulk and were set beside the inner hop's, in 15 cases (C, H, N and O), rev-vdW-DF2 was off by a mean 0.24 eV (18% of their mean size), and by 34% in the changes between them, which missed our mark. The first figure is 17% in RPBE, 19% in BEEF-vdW and 19% in r²SCAN+rVV10."], "members": [{"member": "H", "rev-vdW-DF2": 0.53, "RPBE": 0.49, "BEEF-vdW": 0.52, "r²SCAN+rVV10": 0.54}, {"member": "C", "note": "The shallow state has one of the film's atoms 1.5 Å off its site, so its energy includes that rearrangement.", "rev-vdW-DF2": 2.23, "RPBE": 2.22, "BEEF-vdW": 2.3, "r²SCAN+rVV10": 2.33}, {"member": "F", "rev-vdW-DF2": 0.82, "RPBE": 0.74, "BEEF-vdW": 0.78, "r²SCAN+rVV10": 0.82}], "agreement": {"margin": 0.05, "all methods": {"on_each_member's_sign": {"agree": 3, "disagree": 0}, "on_each_pair's_order": {"agree": 3, "disagree": 0}}, "RPBE against rev-vdW-DF2": {"on_each_member's_sign": {"agree": 3, "disagree": 0}, "on_each_pair's_order": {"agree": 3, "disagree": 0}, "mean_difference": -0.0433, "mean_absolute_difference_as_percent_of_the_mean_size": 3.6, "mean_absolute_difference_in_changes_between_members_as_percent_of_their_mean_size": 4.1}, "BEEF-vdW against rev-vdW-DF2": {"on_each_member's_sign": {"agree": 3, "disagree": 0}, "on_each_pair's_order": {"agree": 3, "disagree": 0}, "mean_difference": 0.00667, "mean_absolute_difference_as_percent_of_the_mean_size": 3.4, "mean_absolute_difference_in_changes_between_members_as_percent_of_their_mean_size": 6.5}, "r²SCAN+rVV10 against rev-vdW-DF2": {"on_each_member's_sign": {"agree": 3, "disagree": 0}, "on_each_pair's_order": {"agree": 3, "disagree": 0}, "mean_difference": 0.0367, "mean_absolute_difference_as_percent_of_the_mean_size": 3.1, "mean_absolute_difference_in_changes_between_members_as_percent_of_their_mean_size": 5.9}}}]}